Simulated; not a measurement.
{"formula": "Sn2GeAsP2", "space_group": "Fmm2", "property": "plasma frequency and Fermi velocity", "method": {"name": "r²SCAN", "program": "The DFT code and BoltzTraP2 26.3.1", "known_error": "In our tests on 28 metals, its plasma frequencies missed the measured ones by 13% in the median and were mostly too high, most of all in the magnets Fe and FeSn, at 1.7 and 2.6 times the measured."}, "notes": ["BoltzTraP2 interpolated the bands from 255 irreducible k-points. The sums over the Fermi surface are at 300 K, without spin–orbit coupling. The plasma frequency is Drude's, unscreened. All electrons are taken to have one mean free path λ, which isn't calculated. Correlations that make electrons heavier are left out."], "structure": {"cell": {"a": 5.37, "b": 16.006, "c": 6.082}, "sites": [["Sn", "8c", 0, 0.1686, 0], ["Ge", "4a", 0, 0, 0.4856], ["As", "4a", 0, 0, 0.8987], ["P", "8c", 0, 0.1633, 0.4259]], "relaxed_in": "r²SCAN", "starting_structure": "a calculated one from the Alexandria database"}, "values": {"plasma_frequency_eV": 6.82, "rms_fermi_velocity_1e5_m_per_s": 12.5, "resistivity_times_mean_free_path_1e-16_ohm_m2": 13.9, "lowest_plasma_frequency_eV": 2.66, "highest_plasma_frequency_eV": 8.14, "resistivity_times_mean_free_path_along_best_axis_1e-16_ohm_m2": 9.73, "resistivity_times_mean_free_path_along_worst_axis_1e-16_ohm_m2": 72.1}, "ground_state": {"method": "r²SCAN", "program": "dft", "energy_above_hull_meV_per_atom": 87, "magnetic_order": "none"}, "notes_on_the_results": {"notes": ["The plasma frequency is 8.14 eV along a, 8.14 along b and 2.66 along c, with a root mean square of 6.82. On their own k-mesh, these sums have 0.25 states per eV and atom at the Fermi level.", "The resistivity times λ is 9.73 × 10⁻¹⁶ Ω m² along a, 10.1 along b and 72.1 along c, with a harmonic mean of 13.9."]}, "run_times": {"this_property": ["r²SCAN single point with band energies (6 atoms, 384 k-points, bands at 110 k-points): 23 s on 4 vCPUs (AMD EPYC).", "r²SCAN single point with band energies, 2 runs (6 atoms, 384 k-points): 12 s (bands at 255 k-points) and 14 s (bands at 320 k-points) on 16 vCPUs (AMD EPYC).", "BoltzTraP2, band interpolation and Boltzmann transport, 2 runs (6 atoms, 3 bands): 8 s (255 irreducible k-points) and 10 s (110 irreducible k-points) on 4 vCPUs (Intel Xeon).", "Together these used 9.7 vCPU-minutes."]}}